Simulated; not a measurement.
{"formula": "Ca2PdInO6", "space_group": "P2_1/c", "property": "Bader charges", "method": {"name": "r²SCAN, with Bader's analysis of the density", "program": "our DFT code", "known_error": "In our tests on over 100 crystals, our DFT code's and VASP's mean charges of an element differed by 0.01 e in the median, and by about 0.3 e at most, in perchlorates, where our DFT code's match a calculation with all the electrons."}, "notes": ["A Bader charge is not an oxidation state: in a salt it's usually smaller, and in an alloy it also counts how the atoms share the space.", "Our own script averages the atoms' charges, and gives any maximum of the density on a bond between two like atoms of a non-metal or metalloid to those atoms.", "Electrons between the atoms, as in an electride, count as an atom's unless the density has a maximum there.", "The remaining notes are on the crystal's structure and ground state.", "Without a U, r²SCAN can turn an insulating oxide or halide with moments into a metal.", "r²SCAN can give a metal moments that are too large, or that the real one lacks, and can choose the wrong order."], "structure": {"cell": {"a": 5.478, "b": 5.696, "c": 9.503, "beta": 124.74}, "sites": [["Ca", "4e", 0.2332, 0.0626, 0.7501], ["Pd", "2a", 0, 0, 0], ["In", "2d", 0.5, 0, 0.5], ["O", "4e", 0.1225, 0.2101, 0.4399], ["O", "4e", 0.2386, 0.6897, 0.4443], ["O", "4e", 0.3505, 0.0409, 0.2396]], "relaxed_in": "r²SCAN", "starting_structure": "a calculated one from the Alexandria database"}, "values": {"mean_charges_e": {"Ca": 1.6, "Pd": 1.61, "In": 1.96, "O": -1.13}, "mean_basin_volumes_Å3": {"Ca": 11.4, "Pd": 10.4, "In": 11.2, "O": 12.9}}, "ground_state": {"method": "r²SCAN", "program": "our DFT code", "energy_above_hull_meV_per_atom": 85, "magnetic_order": "ferromagnetic"}, "run_times": {"this_property": ["Our DFT code, r²SCAN single point with Bader charges (20 atoms, 420 k-points, spin-polarised): 77 s on 16 vCPUs (AMD EPYC)."]}}